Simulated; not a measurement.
{"material": "amorphous Zr₀.₇Ti₀.₃O₂ on GaP", "family": "amorphous insulators on silicon, germanium and other cubic channels", "design": {"channel": "GaP", "host": "Zr", "guest": "Ti", "share": 0.3, "nitrogen": 0}, "what": "one cell of amorphous Zr₀.₇Ti₀.₃O₂", "formula": "Ti10Zr23O66", "method": "Quenched from the melt with the learned potential PET-MAD, which also gave the vibrations, and relaxed with its cell in r²SCAN (our DFT code). The gap with vibrations is from one snapshot, so its difference from the gap at rest is noisy. A gap is at Γ. It passes over one filled level for every 20 anions, and up to as many empty ones that are spread over fewer than ten atoms. The optical permittivity is from r²SCAN in VASP.", "check_against_measurements": {"summary": "This method failed its check, against internal photoemission from one group on 12 channels and photoemission from seven groups on silicon. Between channels, a change in the insulator's conduction edge over the channel's valence edge was 0.68 eV off (root mean square), where 0.5 was allowed and predicting no change gives 0.70. A change of insulator was 0.69 eV off for electrons, against 0.64, and 0.87 for holes, against 0.92. Without silica, both were about twice as far off as predicting no change. Against internal photoemission, the conduction edges of insulators other than silica lay 0.5 eV too low on silicon, on average, and 0.5 eV too high on germanium. Barriers for holes were 0.7 eV too high on average, and Al₂O₃'s and HfO₂'s on silicon 0.9 to 2.3 eV too high. Nine of the alloy channels weren't compared, SiGe among them. The channel's gap, which the barrier for electrons subtracts, is unchecked, as are the density, the permittivity and the bonds.", "properties": {}}, "caveats": ["By our own rule, a cell is partly crystallised if its cations' strongest Bragg peak is over half a perfect crystal's. Glassy ones have 0.15 to 0.4 of it, and some lie between.", "The hybrid's gaps of these glasses can miss those of real films by about 2 eV either way. Silica's is 9.9 eV against a measured 8.9 (Afanas'ev and Stesmans, 2000)."], "quench_ps": 13.8, "partly_crystallised": false, "density_g_cm3": 4.893, "optical_permittivity_zz": 4.862, "gap_ev": {"r2scan": 3.49, "hse06": 4.695, "dielectric_dependent_pbe0": 5.031, "dielectric_dependent_pbe0_with_vibrations": 4.984}, "cations": {"Ti": {"anions_around": 5.7, "median_bond_angstrom": 1.954}, "Zr": {"anions_around": 6.826, "median_bond_angstrom": 2.132}}, "largest_force_left_ev_angstrom": 0.038, "structure_from_learned_potential": {"lattice_angstrom": [[10.738, 0.0, 0.0], [0.0, 10.738, 0.0], [0.0, 0.0, 10.738]], "sites_fractional": [["O", 0.9432, 0.2069, 0.0936], ["Ti", 0.7714, 0.2803, 0.2225], ["Zr", 0.0972, 0.0818, 0.7147], ["Zr", 0.7978, 0.5673, 0.5008], ["O", 0.5799, 0.4665, 0.8971], ["O", 0.3676, 0.6495, 0.1977], ["O", 0.4357, 0.7148, 0.9713], ["Zr", 0.5423, 0.6685, 0.2751], ["Ti", 0.1632, 0.9653, 0.0083], ["Zr", 0.3108, 0.4579, 0.2286], ["O", 0.2344, 0.8536, 0.1409], ["O", 0.8115, 0.842, 0.8022], ["Zr", 0.661, 0.9613, 0.1054], ["Zr", 0.1568, 0.4532, 0.9353], ["O", 0.4263, 0.0341, 0.844], ["O", 0.7291, 0.3218, 0.051], ["O", 0.4467, 0.3765, 0.6178], ["O", 0.3807, 0.3937, 0.0641], ["Zr", 0.9143, 0.5276, 0.7826], ["O", 0.1068, 0.0058, 0.488], ["Zr", 0.9041, 0.7804, 0.9636], ["Ti", 0.9474, 0.9003, 0.5365], ["O", 0.9715, 0.8608, 0.3633], ["O", 0.9403, 0.156, 0.7832], ["O", 0.0242, 0.9213, 0.9385], ["O", 0.5937, 0.9048, 0.9374], ["O", 0.9673, 0.4271, 0.9593], ["O", 0.8813, 0.4044, 0.2504], ["O", 0.6692, 0.42, 0.5349], ["Zr", 0.0129, 0.5148, 0.1968], ["O", 0.7969, 0.6242, 0.9233], ["O", 0.066, 0.2206, 0.3214], ["Zr", 0.1527, 0.9237, 0.317], ["O", 0.3433, 0.2942, 0.3327], ["O", 0.7608, 0.5986, 0.6825], ["O", 0.2732, 0.3241, 0.8556], ["O", 0.2709, 0.1324, 0.1053], ["Zr", 0.8631, 0.246, 0.9332], ["O", 0.078, 0.0151, 0.1619], ["O", 0.2482, 0.1888, 0.6436], ["O", 0.5728, 0.705, 0.7797], ["O", 0.8107, 0.7773, 0.5379], ["Zr", 0.6948, 0.0602, 0.4028], ["O", 0.5784, 0.5317, 0.123], ["O", 0.0262, 0.1984, 0.5737], ["O", 0.5947, 0.921, 0.6826], ["Ti", 0.3443, 0.7223, 0.5115], ["O", 0.6746, 0.1915, 0.6648], ["O", 0.2382, 0.7805, 0.4028], ["Ti", 0.288, 0.7171, 0.0585], ["O", 0.6163, 0.3425, 0.2559], ["O", 0.7162, 0.625, 0.3388], ["Zr", 0.6173, 0.0692, 0.8084], ["O", 0.4999, 0.1932, 0.0923], ["O", 0.3266, 0.8043, 0.6641], ["O", 0.0179, 0.6365, 0.6267], ["O", 0.1559, 0.5224, 0.3231], ["O", 0.1701, 0.3802, 0.5116], ["O", 0.8392, 0.0274, 0.5422], ["Zr", 0.2625, 0.3989, 0.6762], ["O", 0.1749, 0.5886, 0.0724], ["O", 0.1901, 0.09, 0.8863], ["O", 0.4967, 0.7362, 0.448], ["O", 0.5258, 0.1465, 0.3938], ["O", 0.533, 0.2446, 0.8523], ["Zr", 0.6149, 0.6424, 0.9668], ["Zr", 0.1613, 0.7114, 0.7361], ["Zr", 0.4401, 0.8412, 0.8237], ["Zr", 0.3631, 0.1866, 0.944], ["O", 0.9371, 0.675, 0.1344], ["Ti", 0.0958, 0.1937, 0.1652], ["O", 0.0332, 0.662, 0.8709], ["O", 0.2481, 0.8279, 0.9025], ["Ti", 0.7071, 0.7845, 0.692], ["O", 0.0521, 0.8915, 0.6809], ["Ti", 0.0785, 0.5291, 0.4911], ["O", 0.9259, 0.4326, 0.5491], ["Ti", 0.5593, 0.3744, 0.0581], ["O", 0.1437, 0.3656, 0.1251], ["O", 0.262, 0.5682, 0.8141], ["Zr", 0.8553, 0.2507, 0.5935], ["O", 0.7835, 0.2294, 0.4136], ["O", 0.8028, 0.3635, 0.7714], ["O", 0.73, 0.1066, 0.2205], ["O", 0.8343, 0.883, 0.1089], ["O", 0.4559, 0.5038, 0.3565], ["O", 0.739, 0.0955, 0.9472], ["Zr", 0.8338, 0.7671, 0.2707], ["O", 0.6384, 0.756, 0.1329], ["O", 0.2828, 0.0592, 0.3409], ["O", 0.6995, 0.8934, 0.3199], ["Zr", 0.6068, 0.3726, 0.7302], ["Zr", 0.5249, 0.3434, 0.4247], ["Ti", 0.4176, 0.1167, 0.2354], ["O", 0.4879, 0.9735, 0.1998], ["O", 0.953, 0.6063, 0.381], ["O", 0.2415, 0.5897, 0.5754], ["O", 0.0802, 0.4268, 0.7537], ["Zr", 0.1907, 0.1894, 0.4588]]}, "structure_after_r2scan": {"lattice_angstrom": [[11.103, 0.175, 0.096], [0.175, 10.776, -0.23], [0.096, -0.23, 10.314]], "sites_fractional": [["O", 0.9332, 0.2129, 0.1047], ["Ti", 0.7668, 0.2856, 0.226], ["Zr", 0.1099, 0.0773, 0.7122], ["Zr", 0.7862, 0.4904, 0.4427], ["O", 0.5757, 0.4685, 0.8779], ["O", 0.3706, 0.6362, 0.1732], ["O", 0.443, 0.7239, 0.959], ["Zr", 0.5424, 0.6616, 0.2642], ["Ti", 0.1597, 0.9502, 0.0039], ["Zr", 0.2952, 0.468, 0.2217], ["O", 0.2283, 0.8353, 0.1296], ["O", 0.8197, 0.83, 0.7946], ["Zr", 0.6605, 0.9683, 0.1131], ["Zr", 0.13, 0.463, 0.939], ["O", 0.4265, 0.0314, 0.839], ["O", 0.7177, 0.324, 0.059], ["O", 0.439, 0.3668, 0.6229], ["O", 0.3823, 0.3891, 0.0577], ["Zr", 0.9073, 0.5321, 0.7595], ["O", 0.1206, 0.0086, 0.4934], ["Zr", 0.8978, 0.773, 0.9705], ["Ti", 0.9604, 0.9024, 0.5369], ["O", 0.9904, 0.859, 0.3589], ["O", 0.9488, 0.1507, 0.7894], ["O", 0.0247, 0.9, 0.9445], ["O", 0.5984, 0.9122, 0.9372], ["O", 0.9543, 0.4206, 0.9491], ["O", 0.8748, 0.4114, 0.2679], ["O", 0.6408, 0.4279, 0.5459], ["Zr", 0.0066, 0.5244, 0.2145], ["O", 0.7921, 0.6216, 0.911], ["O", 0.0717, 0.227, 0.325], ["Zr", 0.1678, 0.9151, 0.315], ["O", 0.3466, 0.2999, 0.321], ["O", 0.7797, 0.6031, 0.6356], ["O", 0.2501, 0.3248, 0.8653], ["O", 0.2788, 0.1452, 0.1137], ["Zr", 0.8584, 0.2482, 0.9358], ["O", 0.0917, 0.0206, 0.1644], ["O", 0.2605, 0.1825, 0.646], ["O", 0.5884, 0.705, 0.7676], ["O", 0.8251, 0.8085, 0.5213], ["Zr", 0.6942, 0.0833, 0.4299], ["O", 0.5759, 0.5232, 0.1116], ["O", 0.0471, 0.2058, 0.5863], ["O", 0.605, 0.9169, 0.6737], ["Ti", 0.3481, 0.6914, 0.4917], ["O", 0.675, 0.1759, 0.652], ["O", 0.234, 0.7654, 0.4052], ["Ti", 0.2887, 0.6969, 0.0275], ["O", 0.6411, 0.3816, 0.3026], ["O", 0.7102, 0.6361, 0.3497], ["Zr", 0.6143, 0.0623, 0.8102], ["O", 0.5034, 0.1955, 0.0922], ["O", 0.3392, 0.7779, 0.6565], ["O", 0.022, 0.6498, 0.6266], ["O", 0.1491, 0.5238, 0.3382], ["O", 0.1805, 0.3724, 0.5093], ["O", 0.8631, 0.0436, 0.5412], ["Zr", 0.2609, 0.387, 0.6795], ["O", 0.1654, 0.5856, 0.0946], ["O", 0.1867, 0.0848, 0.8944], ["O", 0.4823, 0.7541, 0.4257], ["O", 0.5276, 0.1666, 0.4001], ["O", 0.5253, 0.2457, 0.8574], ["Zr", 0.6149, 0.6426, 0.9575], ["Zr", 0.1658, 0.7111, 0.7393], ["Zr", 0.4497, 0.8392, 0.8047], ["Zr", 0.3542, 0.1877, 0.9439], ["O", 0.9212, 0.6725, 0.1469], ["Ti", 0.0913, 0.1976, 0.1618], ["O", 0.0266, 0.6505, 0.8765], ["O", 0.2537, 0.8297, 0.8879], ["Ti", 0.7237, 0.7743, 0.6742], ["O", 0.0669, 0.8895, 0.6828], ["Ti", 0.0741, 0.5226, 0.51], ["O", 0.9307, 0.4247, 0.5581], ["Ti", 0.5479, 0.3689, 0.0287], ["O", 0.1341, 0.3672, 0.1236], ["O", 0.2569, 0.5889, 0.8622], ["Zr", 0.8763, 0.236, 0.6073], ["O", 0.7951, 0.2482, 0.4298], ["O", 0.7988, 0.3583, 0.7637], ["O", 0.7207, 0.1227, 0.233], ["O", 0.8264, 0.8831, 0.1203], ["O", 0.4169, 0.5272, 0.3792], ["O", 0.7391, 0.1007, 0.9415], ["Zr", 0.8292, 0.7778, 0.3025], ["O", 0.6306, 0.7572, 0.1329], ["O", 0.292, 0.0515, 0.34], ["O", 0.7027, 0.9175, 0.3367], ["Zr", 0.6069, 0.3556, 0.7188], ["Zr", 0.4986, 0.3583, 0.428], ["Ti", 0.4179, 0.1246, 0.2351], ["O", 0.4941, 0.9801, 0.2025], ["O", 0.9436, 0.5995, 0.3932], ["O", 0.2385, 0.5779, 0.5944], ["O", 0.0867, 0.4476, 0.7394], ["Zr", 0.1994, 0.1859, 0.4576]]}, "run_times": ["r²SCAN and HSE06 on the channel's crystal in our DFT code (8 atoms): 15 s on 16 vCPUs (AMD EPYC).", "melt, quench and vibrations of the glass with PET-MAD, 6 runs (99 atoms): 1,515 to 1,631 s each on 4 vCPUs (AMD EPYC).", "r²SCAN relaxation of the glass in our DFT code, 6 runs (99 atoms): 95 to 451 s each on 16 vCPUs (AMD EPYC, Intel Xeon).", "levels of the glass in our DFT code, once with HSE06 and twice with dielectric-dependent PBE0, 6 runs (99 atoms): 178 to 382 s each on 16 vCPUs (AMD EPYC, Intel Xeon).", "melt and quench of the insulator on the channel with PET-MAD, 10 runs (220 atoms): 742 to 2,290 s each on 16 vCPUs (AMD EPYC, Intel Xeon).", "r²SCAN relaxation of the stack in our DFT code, 10 runs (220 atoms): 167 to 318 s each on 16 vCPUs (AMD EPYC, Intel Xeon)."]}